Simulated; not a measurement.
{"material": "amorphous Hf₀.₇Y₀.₃O₁.₈₅ on 4H-SiC", "family": "amorphous insulators on GaN and silicon carbide", "design": {"channel": "4H-SiC", "host": "Hf", "guest": "Y", "share": 0.3, "nitrogen": 0}, "what": "one periodic stack of amorphous Hf₀.₇Y₀.₃O₁.₈₅ and 4H-SiC(0001), with two interfaces", "formula": "Hf23Y10C120H24O73Si120", "method": "Quenched from the melt with the learned potential PET-MAD, and partly relaxed in r²SCAN with the channel's inner planes held. The barriers use this stack's line-up, HSE06 edges for the channel, and dielectric-dependent PBE0 edges for the vibrating glass. The channel is two mirrored halves, whose backs are capped with hydrogen and face each other across a gap.", "check_against_measurements": {"summary": "Barriers for holes were compared with 18 photoemission values from three groups, mostly of simple oxides on GaN. A change of insulator within one group's values was 0.63 eV off, against 1.03 eV for predicting no change, but among the metal oxides alone it was hardly better than predicting no change. Barriers for electrons failed the same check (1.6 eV off, no better than no change), and oxynitrides, the interface's own dipole and the other properties are unchecked.", "properties": {"barrier for holes": {"bar": "missed, with an error in a change of 0.63 eV, where 0.5 was allowed and predicting no change gives 1.03", "least_change_taken_as_resolved": "0.65 eV"}}, "failed": {"barrier for electrons": "an error in a change of 1.63 eV, against a bar of 0.50 and 1.60 for predicting no change"}}, "known_limit": "Against 12 measured cases on GaN and SiC, ten of this method's conduction edges were within about 0.8 eV, as often high as low. MgO's was about 3 eV too low, and that of an oxide of Al and Ti 1.5 eV too high. So a change in the barrier for electrons between insulators was no better than predicting none.", "caveats": ["By our own rule, a cell is partly crystallised if its cations' strongest Bragg peak is over half a perfect crystal's. Glassy ones have 0.15 to 0.4 of it, and some lie between.", "The hybrid's gaps of these glasses can miss those of real films by about 2 eV either way. Silica's is 9.9 eV against a measured 8.9 (Afanas'ev and Stesmans, 2000), and MgO's barriers on GaN are 2.3 eV for holes and 0.1 for electrons, against a measured 1.2 and 2.8 (Supardan and colleagues, 2019)."], "against_photoemission": "This very pair wasn't compared. In the check's HfO₂ on 4H-SiC, the insulator's conduction edge over the channel's valence edge is 0.23 eV above one group's measured value, and the barrier for holes is 0.57 eV above one group's measured value. This design may miss by another amount.", "quench_ps": 13.8, "partly_crystallised": false, "strongest_bragg_peak_of_the_cations": 0.364, "barriers_ev": {"electrons": 0.615, "holes": 2.435}, "r2scan_gap_at_one_k_point_ev": 3.075, "largest_force_left_ev_angstrom": 0.075, "structure_from_learned_potential": {"lattice_angstrom": [[9.228, 5.328, 0.0], [-9.228, 5.328, 0.0], [0.0, 0.0, 44.275]], "sites_fractional": [["Si", 0.9959, 0.5008, 0.6191], ["Si", 0.1665, 0.8388, 0.6201], ["Si", 0.9954, 0.0001, 0.6199], ["Si", 0.1639, 0.3353, 0.619], ["Si", 0.3277, 0.6649, 0.6199], ["Si", 0.3323, 0.1726, 0.6198], ["Si", 0.4975, 0.5049, 0.6183], ["Si", 0.6637, 0.835, 0.6196], ["Si", 0.5048, 0.0074, 0.6201], ["Si", 0.6635, 0.3333, 0.6183], ["Si", 0.8307, 0.6702, 0.6188], ["Si", 0.833, 0.169, 0.6187], ["C", 0.1634, 0.6694, 0.6057], ["C", 0.3344, 0.0047, 0.606], ["C", 0.1633, 0.1673, 0.6056], ["C", 0.3297, 0.5016, 0.6045], ["C", 0.4961, 0.8341, 0.6062], ["C", 0.4983, 0.336, 0.6049], ["C", 0.6656, 0.6703, 0.6044], ["C", 0.8312, 0.0012, 0.6051], ["C", 0.6674, 0.1697, 0.6041], ["C", 0.8306, 0.5019, 0.6053], ["C", 0.9996, 0.836, 0.6052], ["C", 0.9985, 0.3362, 0.6046], ["Si", 0.1661, 0.6672, 0.5625], ["Si", 0.3336, 0.0009, 0.5628], ["Si", 0.166, 0.1666, 0.5625], ["Si", 0.3326, 0.5005, 0.5621], ["Si", 0.4991, 0.8332, 0.5628], ["Si", 0.4995, 0.3334, 0.5622], ["Si", 0.6666, 0.6675, 0.5621], ["Si", 0.8331, 1.0, 0.5624], ["Si", 0.6666, 0.1669, 0.5619], ["Si", 0.8328, 0.5002, 0.5623], ["Si", 0.0001, 0.8339, 0.5624], ["Si", 0.9998, 0.3339, 0.5621], ["C", 0.1667, 0.5, 0.548], ["C", 0.3333, 0.8333, 0.548], ["C", 0.1667, 1.0, 0.548], ["C", 0.3333, 0.3333, 0.548], ["C", 0.5, 0.6667, 0.548], ["C", 0.5, 0.1667, 0.548], ["C", 0.6667, 0.5, 0.548], ["C", 0.8333, 0.8333, 0.548], ["C", 0.6667, 1.0, 0.548], ["C", 0.8333, 0.3333, 0.548], ["C", 0.0, 0.6667, 0.548], ["C", 0.0, 0.1667, 0.548], ["Si", 0.1667, 0.5, 0.5052], ["Si", 0.3333, 0.8333, 0.5052], ["Si", 0.1667, 1.0, 0.5052], ["Si", 0.3333, 0.3333, 0.5052], ["Si", 0.5, 0.6667, 0.5052], ["Si", 0.5, 0.1667, 0.5052], ["Si", 0.6667, 0.5, 0.5052], ["Si", 0.8333, 0.8333, 0.5052], ["Si", 0.6667, 1.0, 0.5052], ["Si", 0.8333, 0.3333, 0.5052], ["Si", 0.0, 0.6667, 0.5052], ["Si", 0.0, 0.1667, 0.5052], ["C", 0.1667, 0.6667, 0.491], ["C", 0.3333, 0.0, 0.491], ["C", 0.1667, 0.1667, 0.491], ["C", 0.3333, 0.5, 0.491], ["C", 0.5, 0.8333, 0.491], ["C", 0.5, 0.3333, 0.491], ["C", 0.6667, 0.6667, 0.491], ["C", 0.8333, 0.0, 0.491], ["C", 0.6667, 0.1667, 0.491], ["C", 0.8333, 0.5, 0.491], ["C", 0.0, 0.8333, 0.491], ["C", 0.0, 0.3333, 0.491], ["Si", 0.1667, 0.6667, 0.4483], ["Si", 0.3333, 0.0, 0.4483], ["Si", 0.1667, 0.1667, 0.4483], ["Si", 0.3333, 0.5, 0.4483], ["Si", 0.5, 0.8333, 0.4483], ["Si", 0.5, 0.3333, 0.4483], ["Si", 0.6667, 0.6667, 0.4483], ["Si", 0.8333, 0.0, 0.4483], ["Si", 0.6667, 0.1667, 0.4483], ["Si", 0.8333, 0.5, 0.4483], ["Si", 0.0, 0.8333, 0.4483], ["Si", 0.0, 0.3333, 0.4483], ["C", 1.0, 0.5, 0.4343], ["C", 0.1667, 0.8333, 0.4343], ["C", 0.0, 0.0, 0.4343], ["C", 0.1667, 0.3333, 0.4343], ["C", 0.3333, 0.6667, 0.4343], ["C", 0.3333, 0.1667, 0.4343], ["C", 0.5, 0.5, 0.4343], ["C", 0.6667, 0.8333, 0.4343], ["C", 0.5, 1.0, 0.4343], ["C", 0.6667, 0.3333, 0.4343], ["C", 0.8333, 0.6667, 0.4343], ["C", 0.8333, 0.1667, 0.4343], ["Si", 1.0, 0.5, 0.3915], ["Si", 0.1667, 0.8333, 0.3915], ["Si", 0.0, 0.0, 0.3915], ["Si", 0.1667, 0.3333, 0.3915], ["Si", 0.3333, 0.6667, 0.3915], ["Si", 0.3333, 0.1667, 0.3915], ["Si", 0.5, 0.5, 0.3915], ["Si", 0.6667, 0.8333, 0.3915], ["Si", 0.5, 1.0, 0.3915], ["Si", 0.6667, 0.3333, 0.3915], ["Si", 0.8333, 0.6667, 0.3915], ["Si", 0.8333, 0.1667, 0.3915], ["C", 0.1667, 0.6667, 0.3772], ["C", 0.3333, 0.0, 0.3772], ["C", 0.1667, 0.1667, 0.3772], ["C", 0.3333, 0.5, 0.3772], ["C", 0.5, 0.8333, 0.3772], ["C", 0.5, 0.3333, 0.3772], ["C", 0.6667, 0.6667, 0.3772], ["C", 0.8333, 0.0, 0.3772], ["C", 0.6667, 0.1667, 0.3772], ["C", 0.8333, 0.5, 0.3772], ["C", 0.0, 0.8333, 0.3772], ["C", 0.0, 0.3333, 0.3772], ["H", 0.1667, 0.6667, 0.3531], ["H", 0.3333, 0.0, 0.3531], ["H", 0.1667, 0.1667, 0.3531], ["H", 0.3333, 0.5, 0.3531], ["H", 0.5, 0.8333, 0.3531], ["H", 0.5, 0.3333, 0.3531], ["H", 0.6667, 0.6667, 0.3531], ["H", 0.8333, 0.0, 0.3531], ["H", 0.6667, 0.1667, 0.3531], ["H", 0.8333, 0.5, 0.3531], ["H", 0.0, 0.8333, 0.3531], ["H", 0.0, 0.3333, 0.3531], ["Si", 0.0016, 0.4996, 0.9993], ["Si", 0.1743, 0.8376, 0.0005], ["Si", 0.0013, 0.9987, 0.0019], ["Si", 0.1695, 0.3316, 0.9998], ["Si", 0.3359, 0.6668, 0.9986], ["Si", 0.3359, 0.1657, 0.0002], ["Si", 0.5029, 0.5003, 0.0005], ["Si", 0.6628, 0.8276, 0.9973], ["Si", 0.5047, 0.0008, 0.0004], ["Si", 0.6672, 0.3346, 0.9999], ["Si", 0.8389, 0.6686, 0.0001], ["Si", 0.8383, 0.1653, 0.998], ["C", 0.1691, 0.6672, 0.0129], ["C", 0.3381, 0.0016, 0.0148], ["C", 0.169, 0.1659, 0.0146], ["C", 0.335, 0.4998, 0.0136], ["C", 0.5011, 0.8322, 0.0138], ["C", 0.5013, 0.3332, 0.0143], ["C", 0.6702, 0.6667, 0.0135], ["C", 0.8312, 0.9963, 0.0131], ["C", 0.6725, 0.1693, 0.0128], ["C", 0.8347, 0.5, 0.0139], ["C", 0.0047, 0.8336, 0.0146], ["C", 0.0025, 0.333, 0.0134], ["Si", 0.1673, 0.6668, 0.0564], ["Si", 0.334, 0.0001, 0.0571], ["Si", 0.1672, 0.1668, 0.0571], ["Si", 0.3335, 0.5001, 0.0566], ["Si", 0.5003, 0.8329, 0.0564], ["Si", 0.5003, 0.3334, 0.0569], ["Si", 0.6673, 0.6671, 0.0565], ["Si", 0.832, 0.9991, 0.0563], ["Si", 0.6682, 0.1674, 0.0563], ["Si", 0.8333, 0.4998, 0.0567], ["Si", 0.0008, 0.8332, 0.0571], ["Si", 0.0002, 0.3331, 0.0564], ["C", 0.1667, 0.5, 0.071], ["C", 0.3333, 0.8333, 0.071], ["C", 0.1667, 1.0, 0.071], ["C", 0.3333, 0.3333, 0.071], ["C", 0.5, 0.6667, 0.071], ["C", 0.5, 0.1667, 0.071], ["C", 0.6667, 0.5, 0.071], ["C", 0.8333, 0.8333, 0.071], ["C", 0.6667, 1.0, 0.071], ["C", 0.8333, 0.3333, 0.071], ["C", 0.0, 0.6667, 0.071], ["C", 0.0, 0.1667, 0.071], ["Si", 0.1667, 0.5, 0.1137], ["Si", 0.3333, 0.8333, 0.1137], ["Si", 0.1667, 1.0, 0.1137], ["Si", 0.3333, 0.3333, 0.1137], ["Si", 0.5, 0.6667, 0.1137], ["Si", 0.5, 0.1667, 0.1137], ["Si", 0.6667, 0.5, 0.1137], ["Si", 0.8333, 0.8333, 0.1137], ["Si", 0.6667, 1.0, 0.1137], ["Si", 0.8333, 0.3333, 0.1137], ["Si", 0.0, 0.6667, 0.1137], ["Si", 0.0, 0.1667, 0.1137], ["C", 0.1667, 0.6667, 0.128], ["C", 0.3333, 0.0, 0.128], ["C", 0.1667, 0.1667, 0.128], ["C", 0.3333, 0.5, 0.128], ["C", 0.5, 0.8333, 0.128], ["C", 0.5, 0.3333, 0.128], ["C", 0.6667, 0.6667, 0.128], ["C", 0.8333, 0.0, 0.128], ["C", 0.6667, 0.1667, 0.128], ["C", 0.8333, 0.5, 0.128], ["C", 0.0, 0.8333, 0.128], ["C", 0.0, 0.3333, 0.128], ["Si", 0.1667, 0.6667, 0.1706], ["Si", 0.3333, 0.0, 0.1706], ["Si", 0.1667, 0.1667, 0.1706], ["Si", 0.3333, 0.5, 0.1706], ["Si", 0.5, 0.8333, 0.1706], ["Si", 0.5, 0.3333, 0.1706], ["Si", 0.6667, 0.6667, 0.1706], ["Si", 0.8333, 0.0, 0.1706], ["Si", 0.6667, 0.1667, 0.1706], ["Si", 0.8333, 0.5, 0.1706], ["Si", 0.0, 0.8333, 0.1706], ["Si", 0.0, 0.3333, 0.1706], ["C", 1.0, 0.5, 0.1847], ["C", 0.1667, 0.8333, 0.1847], ["C", 0.0, 0.0, 0.1847], ["C", 0.1667, 0.3333, 0.1847], ["C", 0.3333, 0.6667, 0.1847], ["C", 0.3333, 0.1667, 0.1847], ["C", 0.5, 0.5, 0.1847], ["C", 0.6667, 0.8333, 0.1847], ["C", 0.5, 1.0, 0.1847], ["C", 0.6667, 0.3333, 0.1847], ["C", 0.8333, 0.6667, 0.1847], ["C", 0.8333, 0.1667, 0.1847], ["Si", 1.0, 0.5, 0.2275], ["Si", 0.1667, 0.8333, 0.2275], ["Si", 0.0, 0.0, 0.2275], ["Si", 0.1667, 0.3333, 0.2275], ["Si", 0.3333, 0.6667, 0.2275], ["Si", 0.3333, 0.1667, 0.2275], ["Si", 0.5, 0.5, 0.2275], ["Si", 0.6667, 0.8333, 0.2275], ["Si", 0.5, 1.0, 0.2275], ["Si", 0.6667, 0.3333, 0.2275], ["Si", 0.8333, 0.6667, 0.2275], ["Si", 0.8333, 0.1667, 0.2275], ["C", 0.1667, 0.6667, 0.2417], ["C", 0.3333, 0.0, 0.2417], ["C", 0.1667, 0.1667, 0.2417], ["C", 0.3333, 0.5, 0.2417], ["C", 0.5, 0.8333, 0.2417], ["C", 0.5, 0.3333, 0.2417], ["C", 0.6667, 0.6667, 0.2417], ["C", 0.8333, 0.0, 0.2417], ["C", 0.6667, 0.1667, 0.2417], ["C", 0.8333, 0.5, 0.2417], ["C", 0.0, 0.8333, 0.2417], ["C", 0.0, 0.3333, 0.2417], ["H", 0.1667, 0.6667, 0.2659], ["H", 0.3333, 0.0, 0.2659], ["H", 0.1667, 0.1667, 0.2659], ["H", 0.3333, 0.5, 0.2659], ["H", 0.5, 0.8333, 0.2659], ["H", 0.5, 0.3333, 0.2659], ["H", 0.6667, 0.6667, 0.2659], ["H", 0.8333, 0.0, 0.2659], ["H", 0.6667, 0.1667, 0.2659], ["H", 0.8333, 0.5, 0.2659], ["H", 0.0, 0.8333, 0.2659], ["H", 0.0, 0.3333, 0.2659], ["O", 0.9204, 0.6685, 0.9082], ["O", 0.7821, 0.5443, 0.8412], ["O", 0.6125, 0.7694, 0.7757], ["O", 0.3455, 0.1677, 0.9633], ["O", 0.4792, 0.8353, 0.8379], ["O", 0.938, 0.9566, 0.8002], ["O", 0.6599, 0.3468, 0.9619], ["O", 0.6818, 0.6286, 0.7081], ["O", 0.7505, 0.4206, 0.7099], ["Y", 0.9101, 0.3111, 0.8644], ["O", 0.4175, 0.1493, 0.9071], ["Hf", 0.7922, 0.8209, 0.6878], ["O", 0.8646, 0.7035, 0.7735], ["O", 0.3781, 0.416, 0.9121], ["O", 0.3275, 0.1816, 0.6574], ["Hf", 0.1522, 0.4783, 0.6852], ["Y", 0.2692, 0.7455, 0.8711], ["O", 0.39, 0.5067, 0.8398], ["Hf", 0.0175, 0.1699, 0.9363], ["O", 0.7197, 0.3606, 0.7702], ["O", 0.0046, 0.9963, 0.9646], ["Hf", 0.9233, 0.1306, 0.8084], ["O", 0.2853, 0.9346, 0.8438], ["O", 0.3324, 0.0252, 0.7082], ["Y", 0.9389, 0.6214, 0.6916], ["Hf", 0.1271, 0.4661, 0.8035], ["O", 0.6556, 0.73, 0.9011], ["Hf", 0.477, 0.6407, 0.9335], ["O", 0.6523, 0.193, 0.8426], ["Hf", 0.2594, 0.4146, 0.876], ["Y", 0.3658, 0.8562, 0.6859], ["O", 0.8317, 0.0784, 0.8493], ["Hf", 0.7545, 0.247, 0.6867], ["O", 0.9529, 0.3449, 0.7097], ["O", 0.6592, 0.3261, 0.6558], ["Hf", 0.353, 0.3188, 0.8141], ["O", 0.1869, 0.8578, 0.9627], ["Y", 0.6484, 0.894, 0.8723], ["Hf", 0.7601, 0.6392, 0.8808], ["O", 0.1588, 0.3432, 0.6558], ["Y", 0.5338, 0.397, 0.6866], ["O", 0.9906, 0.4983, 0.6568], ["O", 0.5003, 0.4975, 0.9629], ["Hf", 0.2278, 0.7239, 0.7539], ["O", 0.4946, 0.5104, 0.6543], ["Y", 0.0125, 0.9305, 0.7541], ["Hf", 0.8298, 0.7471, 0.8161], ["Hf", 0.8709, 0.3121, 0.7538], ["O", 0.8425, 0.3512, 0.9048], ["O", 0.8569, 0.1598, 0.9609], ["Hf", 0.6307, 0.939, 0.7501], ["O", 0.0313, 0.0071, 0.9103], ["O", 0.4276, 0.8193, 0.7318], ["O", 0.8999, 0.3516, 0.8121], ["O", 0.5225, 0.0212, 0.6568], ["O", 0.8607, 0.6787, 0.9628], ["O", 0.576, 0.4805, 0.8011], ["Hf", 0.4774, 0.3238, 0.9324], ["O", 0.0632, 0.2789, 0.896], ["O", 0.506, 0.005, 0.964], ["O", 0.2903, 0.6785, 0.7955], ["O", 0.9903, 0.8429, 0.7067], ["O", 0.9904, 0.989, 0.6574], ["Y", 0.6641, 0.5287, 0.753], ["O", 0.7839, 0.9263, 0.7248], ["Hf", 0.2395, 0.3163, 0.7463], ["O", 0.6643, 0.7387, 0.8383], ["O", 0.8326, 0.6783, 0.6559], ["O", 0.6378, 0.7997, 0.961], ["O", 0.487, 0.9879, 0.78], ["Hf", 0.4755, 0.024, 0.8237], ["O", 0.7771, 0.1082, 0.7767], ["O", 0.6762, 0.1341, 0.7248], ["O", 0.3415, 0.6615, 0.9616], ["Hf", 0.0248, 0.8456, 0.9362], ["O", 0.2721, 0.4689, 0.7172], ["Hf", 0.691, 0.3625, 0.8149], ["O", 0.0475, 0.5255, 0.7651], ["O", 0.832, 0.1734, 0.6554], ["O", 0.1651, 0.3137, 0.9628], ["O", 0.4748, 0.9056, 0.8996], ["O", 0.189, 0.8637, 0.9045], ["Y", 0.1612, 0.0121, 0.8702], ["O", 0.4447, 0.3382, 0.7357], ["O", 0.2392, 0.1713, 0.7794], ["O", 0.1323, 0.5186, 0.8513], ["Hf", 0.8357, 0.4767, 0.9341], ["O", 0.3424, 0.6167, 0.8961], ["O", 0.0439, 0.2817, 0.7693], ["Y", 0.3978, 0.1107, 0.755], ["O", 0.3074, 0.6548, 0.6574], ["O", 0.1726, 0.8524, 0.6578], ["Hf", 0.3822, 0.9752, 0.929], ["O", 0.3208, 0.4611, 0.7843], ["O", 0.9401, 0.8183, 0.8551], ["Hf", 0.17, 0.0277, 0.6854], ["O", 0.155, 0.6634, 0.7093], ["O", 0.1132, 0.2863, 0.8263], ["O", 0.6569, 0.4631, 0.9075], ["O", 0.1906, 0.8832, 0.7611], ["O", 0.469, 0.2074, 0.8078], ["O", 0.2899, 0.2407, 0.8567], ["Hf", 0.4767, 0.6705, 0.8093], ["O", 0.6685, 0.8368, 0.6565], ["O", 0.1402, 0.1295, 0.7211], ["O", 0.9894, 0.4964, 0.9626]]}, "structure_after_r2scan": {"lattice_angstrom": [[9.228, 5.328, 0.0], [-9.228, 5.328, 0.0], [0.0, 0.0, 44.275]], "sites_fractional": [["Si", 0.9962, 0.5, 0.6187], ["Si", 0.1669, 0.8369, 0.6197], ["Si", 0.995, 0.998, 0.6197], ["Si", 0.164, 0.3336, 0.6187], ["Si", 0.327, 0.6624, 0.62], ["Si", 0.3309, 0.1699, 0.6198], ["Si", 0.4979, 0.5033, 0.6186], ["Si", 0.664, 0.8331, 0.6197], ["Si", 0.506, 0.0069, 0.6205], ["Si", 0.6639, 0.3329, 0.6181], ["Si", 0.8313, 0.6684, 0.6184], ["Si", 0.8343, 0.1681, 0.6182], ["C", 0.164, 0.6682, 0.6055], ["C", 0.3355, 0.0037, 0.6063], ["C", 0.163, 0.1656, 0.6056], ["C", 0.3305, 0.5004, 0.6046], ["C", 0.4962, 0.8332, 0.6067], ["C", 0.4977, 0.3343, 0.6051], ["C", 0.6656, 0.6687, 0.6045], ["C", 0.831, 0.9995, 0.6051], ["C", 0.6677, 0.1689, 0.6043], ["C", 0.8306, 0.5006, 0.605], ["C", 0.9999, 0.8345, 0.605], ["C", 0.9991, 0.3352, 0.6043], ["Si", 0.1662, 0.667, 0.5625], ["Si", 0.334, 0.0008, 0.5628], ["Si", 0.1658, 0.1662, 0.5625], ["Si", 0.3327, 0.5003, 0.5622], ["Si", 0.499, 0.833, 0.563], ["Si", 0.4993, 0.3331, 0.5623], ["Si", 0.6665, 0.6672, 0.5622], ["Si", 0.833, 0.9996, 0.5623], ["Si", 0.6665, 0.1667, 0.562], ["Si", 0.8328, 0.5, 0.5621], ["Si", 0.0002, 0.8336, 0.5623], ["Si", 0.9999, 0.3338, 0.562], ["C", 0.1667, 0.5, 0.548], ["C", 0.3333, 0.8333, 0.548], ["C", 0.1667, 1.0, 0.548], ["C", 0.3333, 0.3333, 0.548], ["C", 0.5, 0.6667, 0.548], ["C", 0.5, 0.1667, 0.548], ["C", 0.6667, 0.5, 0.548], ["C", 0.8333, 0.8333, 0.548], ["C", 0.6667, 1.0, 0.548], ["C", 0.8333, 0.3333, 0.548], ["C", 0.0, 0.6667, 0.548], ["C", 0.0, 0.1667, 0.548], ["Si", 0.1667, 0.5, 0.5052], ["Si", 0.3333, 0.8333, 0.5052], ["Si", 0.1667, 1.0, 0.5052], ["Si", 0.3333, 0.3333, 0.5052], ["Si", 0.5, 0.6667, 0.5052], ["Si", 0.5, 0.1667, 0.5052], ["Si", 0.6667, 0.5, 0.5052], ["Si", 0.8333, 0.8333, 0.5052], ["Si", 0.6667, 1.0, 0.5052], ["Si", 0.8333, 0.3333, 0.5052], ["Si", 0.0, 0.6667, 0.5052], ["Si", 0.0, 0.1667, 0.5052], ["C", 0.1667, 0.6667, 0.491], ["C", 0.3333, 0.0, 0.491], ["C", 0.1667, 0.1667, 0.491], ["C", 0.3333, 0.5, 0.491], ["C", 0.5, 0.8333, 0.491], ["C", 0.5, 0.3333, 0.491], ["C", 0.6667, 0.6667, 0.491], ["C", 0.8333, 0.0, 0.491], ["C", 0.6667, 0.1667, 0.491], ["C", 0.8333, 0.5, 0.491], ["C", 0.0, 0.8333, 0.491], ["C", 0.0, 0.3333, 0.491], ["Si", 0.1667, 0.6667, 0.4483], ["Si", 0.3333, 0.0, 0.4483], ["Si", 0.1667, 0.1667, 0.4483], ["Si", 0.3333, 0.5, 0.4483], ["Si", 0.5, 0.8333, 0.4483], ["Si", 0.5, 0.3333, 0.4483], ["Si", 0.6667, 0.6667, 0.4483], ["Si", 0.8333, 0.0, 0.4483], ["Si", 0.6667, 0.1667, 0.4483], ["Si", 0.8333, 0.5, 0.4483], ["Si", 0.0, 0.8333, 0.4483], ["Si", 0.0, 0.3333, 0.4483], ["C", 1.0, 0.5, 0.4343], ["C", 0.1667, 0.8333, 0.4343], ["C", 0.0, 0.0, 0.4343], ["C", 0.1667, 0.3333, 0.4343], ["C", 0.3333, 0.6667, 0.4343], ["C", 0.3333, 0.1667, 0.4343], ["C", 0.5, 0.5, 0.4343], ["C", 0.6667, 0.8333, 0.4343], ["C", 0.5, 1.0, 0.4343], ["C", 0.6667, 0.3333, 0.4343], ["C", 0.8333, 0.6667, 0.4343], ["C", 0.8333, 0.1667, 0.4343], ["Si", 1.0, 0.5, 0.3915], ["Si", 0.1667, 0.8333, 0.3915], ["Si", 0.0, 0.0, 0.3915], ["Si", 0.1667, 0.3333, 0.3915], ["Si", 0.3333, 0.6667, 0.3915], ["Si", 0.3333, 0.1667, 0.3915], ["Si", 0.5, 0.5, 0.3915], ["Si", 0.6667, 0.8333, 0.3915], ["Si", 0.5, 1.0, 0.3915], ["Si", 0.6667, 0.3333, 0.3915], ["Si", 0.8333, 0.6667, 0.3915], ["Si", 0.8333, 0.1667, 0.3915], ["C", 0.1667, 0.6667, 0.3772], ["C", 0.3333, 0.0, 0.3772], ["C", 0.1667, 0.1667, 0.3772], ["C", 0.3333, 0.5, 0.3772], ["C", 0.5, 0.8333, 0.3772], ["C", 0.5, 0.3333, 0.3772], ["C", 0.6667, 0.6667, 0.3772], ["C", 0.8333, 0.0, 0.3772], ["C", 0.6667, 0.1667, 0.3772], ["C", 0.8333, 0.5, 0.3772], ["C", 0.0, 0.8333, 0.3772], ["C", 0.0, 0.3333, 0.3772], ["H", 0.1667, 0.6667, 0.3531], ["H", 0.3333, 0.0, 0.3531], ["H", 0.1667, 0.1667, 0.3531], ["H", 0.3333, 0.5, 0.3531], ["H", 0.5, 0.8333, 0.3531], ["H", 0.5, 0.3333, 0.3531], ["H", 0.6667, 0.6667, 0.3531], ["H", 0.8333, 0.0, 0.3531], ["H", 0.6667, 0.1667, 0.3531], ["H", 0.8333, 0.5, 0.3531], ["H", 0.0, 0.8333, 0.3531], ["H", 0.0, 0.3333, 0.3531], ["Si", 0.0002, 0.4983, 0.9993], ["Si", 0.1728, 0.8361, 0.0005], ["Si", 0.0003, 0.9972, 0.002], ["Si", 0.1679, 0.3299, 0.9999], ["Si", 0.3345, 0.6652, 0.9987], ["Si", 0.3343, 0.1643, 0.0005], ["Si", 0.5015, 0.4985, 0.0006], ["Si", 0.6611, 0.8257, 0.9975], ["Si", 0.5028, 0.9991, 0.0003], ["Si", 0.6663, 0.3333, 0.0], ["Si", 0.8375, 0.667, 0.0002], ["Si", 0.8369, 0.1636, 0.9981], ["C", 0.168, 0.6658, 0.0129], ["C", 0.3368, 0.0002, 0.0148], ["C", 0.1677, 0.1646, 0.0147], ["C", 0.3339, 0.4984, 0.0136], ["C", 0.5, 0.8312, 0.0138], ["C", 0.5004, 0.332, 0.0144], ["C", 0.669, 0.6652, 0.0135], ["C", 0.8302, 0.9948, 0.0131], ["C", 0.671, 0.1676, 0.0127], ["C", 0.8338, 0.4987, 0.014], ["C", 0.0035, 0.8324, 0.0146], ["C", 0.0013, 0.3318, 0.0133], ["Si", 0.1671, 0.6665, 0.0563], ["Si", 0.3337, 0.9998, 0.0571], ["Si", 0.167, 0.1665, 0.0571], ["Si", 0.3331, 0.4998, 0.0565], ["Si", 0.5, 0.8326, 0.0564], ["Si", 0.5001, 0.3332, 0.057], ["Si", 0.6672, 0.6667, 0.0565], ["Si", 0.8317, 0.9987, 0.0563], ["Si", 0.668, 0.1671, 0.0563], ["Si", 0.8331, 0.4996, 0.0567], ["Si", 0.0006, 0.833, 0.0571], ["Si", 0.9999, 0.3329, 0.0563], ["C", 0.1667, 0.5, 0.071], ["C", 0.3333, 0.8333, 0.071], ["C", 0.1667, 1.0, 0.071], ["C", 0.3333, 0.3333, 0.071], ["C", 0.5, 0.6667, 0.071], ["C", 0.5, 0.1667, 0.071], ["C", 0.6667, 0.5, 0.071], ["C", 0.8333, 0.8333, 0.071], ["C", 0.6667, 1.0, 0.071], ["C", 0.8333, 0.3333, 0.071], ["C", 0.0, 0.6667, 0.071], ["C", 0.0, 0.1667, 0.071], ["Si", 0.1667, 0.5, 0.1137], ["Si", 0.3333, 0.8333, 0.1137], ["Si", 0.1667, 1.0, 0.1137], ["Si", 0.3333, 0.3333, 0.1137], ["Si", 0.5, 0.6667, 0.1137], ["Si", 0.5, 0.1667, 0.1137], ["Si", 0.6667, 0.5, 0.1137], ["Si", 0.8333, 0.8333, 0.1137], ["Si", 0.6667, 1.0, 0.1137], ["Si", 0.8333, 0.3333, 0.1137], ["Si", 0.0, 0.6667, 0.1137], ["Si", 0.0, 0.1667, 0.1137], ["C", 0.1667, 0.6667, 0.128], ["C", 0.3333, 0.0, 0.128], ["C", 0.1667, 0.1667, 0.128], ["C", 0.3333, 0.5, 0.128], ["C", 0.5, 0.8333, 0.128], ["C", 0.5, 0.3333, 0.128], ["C", 0.6667, 0.6667, 0.128], ["C", 0.8333, 0.0, 0.128], ["C", 0.6667, 0.1667, 0.128], ["C", 0.8333, 0.5, 0.128], ["C", 0.0, 0.8333, 0.128], ["C", 0.0, 0.3333, 0.128], ["Si", 0.1667, 0.6667, 0.1706], ["Si", 0.3333, 0.0, 0.1706], ["Si", 0.1667, 0.1667, 0.1706], ["Si", 0.3333, 0.5, 0.1706], ["Si", 0.5, 0.8333, 0.1706], ["Si", 0.5, 0.3333, 0.1706], ["Si", 0.6667, 0.6667, 0.1706], ["Si", 0.8333, 0.0, 0.1706], ["Si", 0.6667, 0.1667, 0.1706], ["Si", 0.8333, 0.5, 0.1706], ["Si", 0.0, 0.8333, 0.1706], ["Si", 0.0, 0.3333, 0.1706], ["C", 1.0, 0.5, 0.1847], ["C", 0.1667, 0.8333, 0.1847], ["C", 0.0, 0.0, 0.1847], ["C", 0.1667, 0.3333, 0.1847], ["C", 0.3333, 0.6667, 0.1847], ["C", 0.3333, 0.1667, 0.1847], ["C", 0.5, 0.5, 0.1847], ["C", 0.6667, 0.8333, 0.1847], ["C", 0.5, 1.0, 0.1847], ["C", 0.6667, 0.3333, 0.1847], ["C", 0.8333, 0.6667, 0.1847], ["C", 0.8333, 0.1667, 0.1847], ["Si", 1.0, 0.5, 0.2275], ["Si", 0.1667, 0.8333, 0.2275], ["Si", 0.0, 0.0, 0.2275], ["Si", 0.1667, 0.3333, 0.2275], ["Si", 0.3333, 0.6667, 0.2275], ["Si", 0.3333, 0.1667, 0.2275], ["Si", 0.5, 0.5, 0.2275], ["Si", 0.6667, 0.8333, 0.2275], ["Si", 0.5, 1.0, 0.2275], ["Si", 0.6667, 0.3333, 0.2275], ["Si", 0.8333, 0.6667, 0.2275], ["Si", 0.8333, 0.1667, 0.2275], ["C", 0.1667, 0.6667, 0.2417], ["C", 0.3333, 0.0, 0.2417], ["C", 0.1667, 0.1667, 0.2417], ["C", 0.3333, 0.5, 0.2417], ["C", 0.5, 0.8333, 0.2417], ["C", 0.5, 0.3333, 0.2417], ["C", 0.6667, 0.6667, 0.2417], ["C", 0.8333, 0.0, 0.2417], ["C", 0.6667, 0.1667, 0.2417], ["C", 0.8333, 0.5, 0.2417], ["C", 0.0, 0.8333, 0.2417], ["C", 0.0, 0.3333, 0.2417], ["H", 0.1667, 0.6667, 0.2659], ["H", 0.3333, 0.0, 0.2659], ["H", 0.1667, 0.1667, 0.2659], ["H", 0.3333, 0.5, 0.2659], ["H", 0.5, 0.8333, 0.2659], ["H", 0.5, 0.3333, 0.2659], ["H", 0.6667, 0.6667, 0.2659], ["H", 0.8333, 0.0, 0.2659], ["H", 0.6667, 0.1667, 0.2659], ["H", 0.8333, 0.5, 0.2659], ["H", 0.0, 0.8333, 0.2659], ["H", 0.0, 0.3333, 0.2659], ["O", 0.9163, 0.665, 0.9075], ["O", 0.7683, 0.5262, 0.8412], ["O", 0.6081, 0.7596, 0.7787], ["O", 0.3419, 0.1659, 0.9636], ["O", 0.464, 0.8178, 0.838], ["O", 0.9202, 0.9377, 0.7994], ["O", 0.6596, 0.3458, 0.9622], ["O", 0.6847, 0.6093, 0.7071], ["O", 0.733, 0.3905, 0.7118], ["Y", 0.905, 0.2969, 0.8649], ["O", 0.4303, 0.1465, 0.9081], ["Hf", 0.7872, 0.8055, 0.6874], ["O", 0.8505, 0.6847, 0.7725], ["O", 0.3746, 0.4054, 0.9122], ["O", 0.3233, 0.1748, 0.6576], ["Hf", 0.1419, 0.4675, 0.6846], ["Y", 0.257, 0.7312, 0.8718], ["O", 0.3821, 0.4883, 0.8401], ["Hf", 0.0145, 0.1635, 0.937], ["O", 0.7092, 0.3376, 0.771], ["O", 0.004, 0.994, 0.9646], ["Hf", 0.9104, 0.1142, 0.808], ["O", 0.2704, 0.9165, 0.8436], ["O", 0.3291, 0.0164, 0.7079], ["Y", 0.9184, 0.5964, 0.6919], ["Hf", 0.112, 0.4488, 0.8031], ["O", 0.6507, 0.7224, 0.9015], ["Hf", 0.4751, 0.6358, 0.9342], ["O", 0.6387, 0.1714, 0.8425], ["Hf", 0.2555, 0.4035, 0.877], ["Y", 0.3613, 0.8471, 0.686], ["O", 0.8241, 0.0633, 0.8494], ["Hf", 0.7319, 0.2185, 0.6848], ["O", 0.9396, 0.3309, 0.7076], ["O", 0.6596, 0.3263, 0.6558], ["Hf", 0.3394, 0.3013, 0.8144], ["O", 0.1837, 0.8543, 0.9627], ["Y", 0.6374, 0.8804, 0.8721], ["Hf", 0.7523, 0.6299, 0.8802], ["O", 0.158, 0.3383, 0.6555], ["Y", 0.5173, 0.3778, 0.686], ["O", 0.9904, 0.4972, 0.6562], ["O", 0.4981, 0.4945, 0.963], ["Hf", 0.2147, 0.7058, 0.7531], ["O", 0.4947, 0.5059, 0.6548], ["Y", 0.9955, 0.9108, 0.7533], ["Hf", 0.8051, 0.7251, 0.8145], ["Hf", 0.8581, 0.2939, 0.7514], ["O", 0.8454, 0.3519, 0.9047], ["O", 0.8551, 0.1568, 0.9609], ["Hf", 0.6206, 0.9208, 0.7505], ["O", 0.0224, 0.9977, 0.9097], ["O", 0.4169, 0.8007, 0.7318], ["O", 0.8895, 0.3351, 0.8135], ["O", 0.5277, 0.0236, 0.6579], ["O", 0.8593, 0.6756, 0.9628], ["O", 0.5685, 0.4662, 0.8004], ["Hf", 0.4769, 0.3174, 0.933], ["O", 0.0587, 0.2692, 0.8961], ["O", 0.5032, 0.0022, 0.9638], ["O", 0.2759, 0.6608, 0.7949], ["O", 0.9838, 0.8273, 0.7058], ["O", 0.989, 0.9839, 0.6572], ["Y", 0.6556, 0.5012, 0.7521], ["O", 0.7737, 0.9015, 0.7258], ["Hf", 0.2266, 0.3005, 0.7463], ["O", 0.6468, 0.7184, 0.8396], ["O", 0.8324, 0.6724, 0.6555], ["O", 0.6353, 0.7966, 0.9611], ["O", 0.4747, 0.9723, 0.7799], ["Hf", 0.4605, 0.0063, 0.8235], ["O", 0.7651, 0.0925, 0.7762], ["O", 0.6663, 0.1061, 0.7235], ["O", 0.3393, 0.6589, 0.9616], ["Hf", 0.0206, 0.8407, 0.9361], ["O", 0.256, 0.4539, 0.7177], ["Hf", 0.68, 0.3435, 0.8155], ["O", 0.0323, 0.5073, 0.7643], ["O", 0.8347, 0.1708, 0.6549], ["O", 0.1618, 0.3104, 0.9628], ["O", 0.4653, 0.8912, 0.8997], ["O", 0.1842, 0.8606, 0.9044], ["Y", 0.1393, 0.9915, 0.8684], ["O", 0.4313, 0.3228, 0.7354], ["O", 0.2266, 0.1553, 0.7795], ["O", 0.126, 0.5038, 0.851], ["Hf", 0.8342, 0.4751, 0.9341], ["O", 0.3365, 0.6059, 0.8962], ["O", 0.0296, 0.2652, 0.7682], ["Y", 0.3799, 0.0923, 0.7553], ["O", 0.3044, 0.6491, 0.6575], ["O", 0.1759, 0.8506, 0.6574], ["Hf", 0.379, 0.9674, 0.9289], ["O", 0.3084, 0.4448, 0.7845], ["O", 0.9245, 0.8019, 0.853], ["Hf", 0.1629, 0.0138, 0.6849], ["O", 0.1441, 0.6518, 0.7087], ["O", 0.1031, 0.2685, 0.8246], ["O", 0.6546, 0.4581, 0.9079], ["O", 0.177, 0.8648, 0.7601], ["O", 0.4563, 0.1914, 0.8082], ["O", 0.2762, 0.2218, 0.8568], ["Hf", 0.4606, 0.6525, 0.8098], ["O", 0.6674, 0.8312, 0.6568], ["O", 0.1311, 0.1125, 0.7213], ["O", 0.9873, 0.4953, 0.9626]]}, "definitions": "The barrier for holes is the channel's valence edge less the insulator's, and that for electrons is the insulator's conduction edge less the channel's. By our own rule, the glass's valence edge passes over one filled level for every 20 anions, which in oxides usually puts it 0.2 to 0.7 eV under the highest, and with nitrogen can put it further. Its conduction edge passes over up to as many empty levels that are spread over fewer than ten atoms.", "run_times": ["r²SCAN and HSE06 on the channel's crystal (8 atoms): 8 s on 16 vCPUs (Intel Xeon).", "melt, quench and vibrations of the glass with PET-MAD, 6 runs (97 atoms): 1,533 to 2,542 s each on 4 vCPUs (AMD EPYC).", "r²SCAN relaxation of the glass in the DFT code, 6 runs (97 atoms): 140 to 791 s each on 16 vCPUs (AMD EPYC, Intel Xeon).", "levels of the glass in the DFT code, once with HSE06 and twice with dielectric-dependent PBE0, 6 runs (97 atoms): 467 to 721 s each on 16 vCPUs (AMD EPYC, Intel Xeon).", "melt and quench of the insulator on the channel with PET-MAD, 10 runs (274 atoms): 787 to 1,891 s each on 16 vCPUs (AMD EPYC, Intel Xeon).", "r²SCAN relaxation of the stack in the DFT code, 10 runs (370 atoms): 219 to 894 s each on 16 vCPUs (AMD EPYC, Intel Xeon)."]}